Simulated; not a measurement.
{"formula": "Ce2SI2", "space_group": "R-3m", "property": "magnetic ground state among collinear orders", "method": {"name": "r²SCAN+rVV10", "program": "dft", "known_error": "On compounds of Ce, Yb and the actinides in our tests, it told rightly whether a magnet has a net moment or is an antiferromagnet in 29 of 41, and gave moments to 30 of 43 that have no magnetic order. Its competing phases and elements may have used any of our builds. Put on one zero, their energies agreed within 0.13 meV per atom in nine of ten, but about one magnetic run in fifty ended in another state."}, "notes": ["The moments are spins alone, and a site's is that within a sphere whose radius is about 0.4 of its atom's shortest bond.", "The values with spin–orbit coupling rest on a further run, with no atom moved and the spins started along c. All the others leave it out. A small change in Ce's spin doesn't show that the coupling matters little.", "r²SCAN leaves the 4f electron of trivalent Ce at the Fermi level, which can make an insulator a metal. A partly filled 4f shell has several states in r²SCAN, and a calculation can end in one that is up to 0.1 eV per atom above the lowest.", "Without a U, r²SCAN+rVV10 can turn an insulating oxide or halide with moments into a metal.", "r²SCAN+rVV10 can give a metal moments that are too large, or that the real one lacks, and can choose the wrong order.", "The moment on Ce is the spin alone, without the orbital moment, which opposes the spin and is usually larger."], "caution": "Some of these results are doubtful; see the notes after them.", "structure": {"cell": {"a": 4.223, "c": 32.02}, "sites": [["Ce", "6c", 0, 0, 0.3805], ["S", "3a", 0, 0, 0], ["I", "6c", 0, 0, 0.2199]], "relaxed_in": "r²SCAN+rVV10", "starting_structure": "a calculated one from the Open Quantum Materials Database"}, "values": {"magnetic_order": "antiferromagnetic", "kind_of_order_is_decided_in_this_method": false, "net_moment_μB_per_formula_unit": 0.0, "site_moments_μB": {"Ce": [1.02, -1.02]}, "with_spin_orbit": {"sizes_of_spin_moments_μB": {"Ce": 1.0}}, "without_it_on_the_same_k_points": {"sizes_of_spin_moments_μB": {"Ce": 1.04}}, "list_of_orders_from_another_structure_or_filling": [{"order": "the ground state's order (spins opposed in 2/3 of the Ce–Ce pairs at 3.83 Å, none at 5.71 Å and none at 7.65 Å)", "energy_meV_per_magnetic_atom": -123}, {"order": "spins opposed in 2/3 of the Ce–Ce pairs at 3.83 Å, none at 5.71 Å and all at 7.65 Å", "energy_meV_per_magnetic_atom": -116}, {"order": "spins opposed in 1/3 of the Ce–Ce pairs at 3.83 Å, all at 5.71 Å and all at 7.65 Å", "energy_meV_per_magnetic_atom": -22}, {"order": "spins opposed in 1/3 of the Ce–Ce pairs at 3.83 Å, all at 5.71 Å and none at 7.65 Å", "energy_meV_per_magnetic_atom": -22}, {"order": "parallel spins", "energy_meV_per_magnetic_atom": 0}]}, "ground_state": {"method": "r²SCAN+rVV10", "program": "dft", "energy_above_hull_meV_per_atom": 0}, "notes_on_the_results": {"notes": ["By their coarse meshes of k-points, the list's energies can be several meV off.", "The runs in the list of orders had another structure, spin state or filling of the orbitals than the ground state, so their energies don't measure the coupling of its spins.", "The magnetic order is undecided, since the states that were compared may fill their orbitals differently. The values are for the one that ends lowest. Spins are opposed in 2/3 of the Ce–Ce pairs at 3.88 Å and in 2/3 at 4.22 Å. The spins form alternating (110) layers, 2.1 Å apart. The pairs that S bridges at over 140° are Ce–S–Ce at 5.74 Å (180°), all parallel.", "This is the lowest state found from 13 collinear starts. The list's distances and energies, per Ce, are from rougher runs with fewer k-points, on the structure to which parallel spins first relaxed. With the two compared states relaxed and with the full k-points, this state lies 94 meV per Ce below parallel spins. The list leaves out further states, from −13.7 up.", "In our runs on such 4f spins, the parallel order and the best opposed one mostly lie within a few meV, so a difference this large probably comes from another filling of the 4f orbitals. So the order is in doubt.", "Parallel spins gain 23 meV per Ce on leaving the crystal's symmetry, under which the electrons share a degenerate level's orbitals equally. That comes from filling some of those orbitals rather than others, together with the distortion, and mostly from the filling if the atoms hardly move. The comparison of the orders allows for it.", "Spin–orbit coupling, which the search of orders leaves out, splits an f shell's levels by itself, so the real crystal may gain nothing by distorting.", "In its magnetic order, a distortion strains the crystal by up to 0.2%, which is averaged out in the structure that is given.", "Spin–orbit coupling takes the ground state's density of states at the Fermi level from 0.39 to 0.17 per eV per atom."]}}